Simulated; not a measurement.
{"material": "3 layers of GaS, stacked as AbbA CaaC AccA", "series": ["3 layers of GaS: the stacking changes"], "method": "Plane-wave PAW DFT in VASP, with static nuclei and a dipole correction, for a free-standing stack. It's relaxed in r²SCAN+rVV10 at 480 eV and 12×12 k-points, and again in each of rev-vdW-DF2, optB86b-vdW and LDA, on that method's own lattice. The lattice is the lone layer's. HSE06-D3(BJ) gives single points on the r²SCAN+rVV10 structures, at 350 eV and 6×6 k-points. Levels are generalised Kohn–Sham ones, on the mesh and the lines of symmetry, or for HSE06 on its mesh and at the main method's edges and valleys. Spin–orbit coupling is left out unless it's named, and starts with spin were tried in r²SCAN+rVV10. Each layer's type of structure is assumed, and it may never have been made in that form. The stacking is chosen, and keeps its threefold symmetry. It needn't be the lowest. The FFT grids are set by hand, so that compared runs share them, and VASP warns wherever one is under its accurate size.", "definitions": "A stacking's letters are its planes' sites from the bottom, with capitals for the anions and a space between layers. Two layers are parallel if the sites run the same way from the first plane of each to its second. The binding energy is against the layers alone on the same lattice, per area of one interface, and a spacing is between the facing planes of atoms. The potential's step is the electrostatic potential in the vacuum above less that below, and so is positive where the dipole points up. An electron's vacuum level is that much higher below than above. The polarisation is the dipole per area, which is ε₀ times the step. The moved electrons are those that cross the middle of a gap as the layers are put together.", "known_errors": ["Against measurements, r²SCAN+rVV10's mean absolute error, as a share of their mean, is 16% for the steps of BN's and four dichalcogenides' parallel stacks of 2 to 6 layers (chiefly Wang et al., arXiv:2108.07659, and Cao et al., arXiv:2407.20303; 14 values, mostly too low; 18% in changes between like cases, with 13 of 16 the right way; mark met); 0.3% for hexagonal layers' lattice constants, against their bulk crystals' (11 values, mostly too high; 2.2% in changes between like cases, with 53 of 53 the right way; mark met); 1.6% for the distances between layers' middles, against their bulk crystals' (13 values, mostly too high; 3.4% in changes between like cases, with 67 of 67 the right way; mark met). The marks are our own, and were set beforehand.", "r²SCAN+rVV10's steps are 10% off measured ones in bilayers and 20% in thicker stacks, for BN and dichalcogenides. It puts MoS₂'s above those of WS₂, MoSe₂ and WSe₂, where the one study of all four puts it lowest.", "The LDA has no long-range dispersion. Its binding energies in an early sample of bilayers differ from r²SCAN+rVV10's by 34% (144 cases, mostly below, and 50% at worst).", "Band edges and gaps weren't checked against measurements. These methods' gaps, HSE06's included, are usually under a free layer's quasiparticle gap."], "layers": [{"layer": "GaS", "structure": "of GaSe's type", "r²SCAN+rVV10": {"own_lattice_constant_A": 3.576, "strain_percent": 0.0, "size_of_its_own_step_V": 0.0}}], "each_layer_against_the_one_below": ["parallel", "antiparallel"], "lattice_constant_A": {"r²SCAN+rVV10": 3.576, "rev-vdW-DF2": 3.6, "optB86b-vdW": 3.592, "LDA": 3.532}, "binding_energy_meV_per_A2": {"r²SCAN+rVV10": 15.49, "LDA": 8.47}, "spacings_from_the_bottom_A": {"r²SCAN+rVV10": [3.184, 3.208], "rev-vdW-DF2": [3.122, 3.152], "optB86b-vdW": [3.121, 3.151], "LDA": [3.009, 3.054]}, "potential's_step_mV": {"r²SCAN+rVV10": 10.3, "rev-vdW-DF2": 16.4, "optB86b-vdW": 15.7, "LDA": 23.2, "HSE06-D3(BJ)": 7.0}, "methods_agree_on_its_sign": "yes", "polarisation_pC_per_m": {"r²SCAN+rVV10": 0.091, "rev-vdW-DF2": 0.145, "optB86b-vdW": 0.139, "LDA": 0.205, "HSE06-D3(BJ)": 0.062}, "rise_of_the_mean_potential_at_the_atoms_from_each_layer_to_the_next_mV": {"r²SCAN+rVV10": [17.1, -6.2], "rev-vdW-DF2": [23.8, -6.9], "rev-vdW-DF2 with spin–orbit coupling": [23.8, -6.8], "optB86b-vdW": [22.7, -6.5], "LDA": [30.1, -5.9], "HSE06": [14.2, -6.9]}, "electrons_moved_up_across_each_gap_1e12_per_cm2": {"r²SCAN+rVV10": [-0.55, 0.03]}, "gap_eV": {"r²SCAN+rVV10": 2.176, "rev-vdW-DF2": 1.857, "rev-vdW-DF2 with spin–orbit coupling": 1.856, "optB86b-vdW": 1.9, "LDA": 1.725, "HSE06": 2.648}, "valence_and_conduction_edges_against_the_vacuum_above_eV": {"r²SCAN+rVV10": [-6.045, -3.869], "rev-vdW-DF2": [-5.996, -4.139], "rev-vdW-DF2 with spin–orbit coupling": [-5.994, -4.138], "optB86b-vdW": [-5.971, -4.072], "LDA": [-5.897, -4.172], "HSE06": [-6.353, -3.705]}, "their_places": {"r²SCAN+rVV10": ["0.10 of the way from Γ to K, with 26%, 51% and 23% on the layers from the bottom", "M, with 16%, 54% and 29% on the layers from the bottom"], "rev-vdW-DF2 with spin–orbit coupling": ["0.13 of the way from Γ to K, with 26%, 51% and 23% on the layers from the bottom", "Γ, with 29%, 41% and 30% on the layers from the bottom"], "HSE06": ["0.12 of the way from Γ to M, with 25%, 52% and 23% on the layers from the bottom", "M, with 16%, 53% and 31% on the layers from the bottom"]}, "r²SCAN+rVV10_structure": {"cell_A": [[3.0972, -1.7882, 0.0], [3.0972, 1.7882, 0.0], [0.0, 0.0, 35.0]], "fractional_positions": {"S": "0.0000 0.0000 0.2121; 0.0000 0.0000 0.3433; 0.6667 0.6667 0.4342; 0.6667 0.6667 0.5653; 0.0000 0.0000 0.6570; 0.0000 0.0000 0.7881", "Ga": "0.3333 0.3333 0.2429; 0.3333 0.3333 0.3125; 0.0000 0.0000 0.4650; 0.0000 0.0000 0.5346; 0.6667 0.6667 0.6877; 0.6667 0.6667 0.7573"}}, "run_times": ["r²SCAN+rVV10 relaxation in VASP, 3 runs (4 atoms): 370 to 464 s each on 8 vCPUs (AMD EPYC).", "r²SCAN+rVV10 relaxation in VASP (12 atoms): 2,050 s on 16 vCPUs (Intel Xeon).", "r²SCAN+rVV10 single point and bands in VASP (12 atoms): 807 s on 32 vCPUs (Intel Xeon).", "rev-vdW-DF2 relaxation in VASP, 2 runs (4 atoms): 102 to 238 s each on 8 vCPUs (AMD EPYC, Intel Xeon).", "rev-vdW-DF2 relaxation in VASP (12 atoms): 864 s on 16 vCPUs (AMD EPYC).", "rev-vdW-DF2 single point and bands in VASP (12 atoms): 436 s on 16 vCPUs (Intel Xeon).", "rev-vdW-DF2 single point and bands with spin–orbit coupling in VASP (12 atoms): 1,820 s on 32 vCPUs (AMD EPYC).", "optB86b-vdW relaxation in VASP, 2 runs (4 atoms): 101 to 241 s each on 8 vCPUs (AMD EPYC).", "optB86b-vdW relaxation in VASP (12 atoms): 1,156 s on 16 vCPUs (AMD EPYC).", "optB86b-vdW single point and bands in VASP (12 atoms): 408 s on 16 vCPUs (AMD EPYC).", "LDA relaxation in VASP, 2 runs (4 atoms): 70 to 93 s each on 8 vCPUs (AMD EPYC, Intel Xeon).", "LDA relaxation in VASP (12 atoms): 401 s on 16 vCPUs (AMD EPYC).", "LDA single point and bands in VASP (12 atoms): 384 s on 16 vCPUs (AMD EPYC).", "r²SCAN+rVV10 single points with spin in VASP (12 atoms): 2,527 s on 16 vCPUs (Intel Xeon).", "r²SCAN+rVV10 single points of the layers, together and alone, in VASP (12 atoms): 743 s on 16 vCPUs (AMD EPYC).", "HSE06-D3(BJ) single point in VASP (12 atoms): 1,131 s on 32 vCPUs (AMD EPYC)."]}